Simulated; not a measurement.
{"formula": "In2S3", "space_group": "Cc", "property": "band gap under pressure", "method": {"name": "r²SCAN+rVV10, from cells of slightly less and more volume with the shape and atoms relaxed, at 0 K", "program": "dft", "known_error": "In our tests of r²SCAN on nine mostly stiff crystals without moments, the gap's dE/d ln V was on average 1.0 eV from the measured one and its dE/dP 7 meV per GPa, though a soft crystal's error per GPa can be many times that."}, "notes": ["The remaining notes are on the crystal's structure and ground state.", "The gap in r²SCAN+rVV10 is typically 20 to 30% too narrow, by our tests."], "caution": "Some of these results are doubtful; see the notes after them.", "values": {"gap_slope_with_pressure_meV_per_GPa": -14.6, "gap_slope_with_log_volume_eV": 0.42, "least_direct_gap_slope_with_log_volume_eV": 0.42, "hydrostatic_bulk_modulus_GPa": 28.8}, "measured": ["Measured on In2S3 (I41/amd): bulk modulus 63 GPa (powder, high-pressure X-ray diffraction).", "Measured on In2S3 (I41/amd): bulk modulus 57 GPa (powder, 300 K, synchrotron X-ray diffraction in a diamond anvil cell).", "Measured on In2S3 (spinel, Fd-3m): pressure slope of the gap 76 meV/GPa (298 K, indirect gap, optical absorption)."], "structure": {"cell": {"a": 6.851, "b": 11.776, "c": 6.816, "beta": 109.52}, "sites": [["In", "4a", 0, 0.083, 0], ["In", "4a", 0.0281, 0.2594, 0.5038], ["S", "4a", 0.1298, 0.4236, 0.354], ["S", "4a", 0.1426, 0.2602, 0.8926], ["S", "4a", 0.167, 0.0824, 0.3885]], "relaxed_in": "r²SCAN+rVV10", "starting_structure": "a calculated one from the Alexandria database"}, "ground_state": {"method": "r²SCAN+rVV10", "program": "dft", "energy_above_hull_meV_per_atom": 67, "band_gap_eV": 1.52, "magnetic_order": "none"}, "notes_on_the_results": {"notes": ["With 2% less and more volume (steps of 0.02 in ln V), and the shape and atoms relaxed, the pressure changes by +0.61 and −0.54 GPa, which is a bulk modulus of 28.8 GPa. Each 1% of volume changes a by 0.28%, b by 0.45% and c by 0.23%, and the angles too.", "The r²SCAN+rVV10 gap changes by −9 meV when squeezed and by +8 meV when stretched, so dE/d ln V is 0.42 eV and dE/dP is −14.6 meV per GPa.", "The gap stays direct, so the least direct gap has nearly the same slope.", "A slope of under 1 eV in the volume is within the method's error, so even its sign is unsure.", "The remaining notes are on the crystal's structure and ground state.", "The crystal lies 67 meV per atom above another structure of this formula, a measured one (COD 4000813) in space group I4_1/amd."]}, "run_times": {"this_property": ["r²SCAN+rVV10 relaxation in a fixed cell, 7 runs (10 atoms, 160 k-points): from 12 s (3 steps) to 36 s (5 steps) on 16 vCPUs (AMD EPYC), summing to 2.5 min.", "r²SCAN+rVV10 single point with band energies, 2 runs (10 atoms, 32 k-points, bands at 56 k-points): 7 to 9 s each on 16 vCPUs (AMD EPYC).", "r²SCAN+rVV10 single point with band energies (10 atoms, 36 k-points, bands at 44 k-points): 15 s on 4 vCPUs (AMD EPYC).", "Together these used 46 vCPU-minutes."]}}